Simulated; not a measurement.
{"reaction": "Cu(hfac)2(AsH3) → Cu(hfac)2 + AsH3", "what": "Loss of AsH3 from (arsine)bis(hexafluoroacetylacetonato)copper as a neutral molecule, in the gas", "ligands": {"hfac": "hexafluoroacetylacetonato", "AsH3": "arsine"}, "about": "Each species is calculated as one uncharged molecule in vacuum, in its lowest form found, whatever its form in a real solid, liquid or vapour. Molecules are chosen to fill series, and some have never been made.", "series": ["Loss of L from Cu(hfac)2L as a neutral molecule, in the gas"], "method": {"program": "The DFT code, in Gaussian basis sets, with all electrons and scalar relativity (X2C).", "structures": "Shapes, conformers and spins were searched with the learned potential OrbMol-v2. The lowest few of each spin were then relaxed in PBE0-D3(BJ), which also gave the harmonic vibrations. That used x2c-TZVPPall on C and H, and the energies' basis on other atoms.", "energies": "Single points on those structures, each with a search for lower electronic states, in x2c-TZVPPall (quadruple zeta from K on) with added diffuse functions, and with no counterpoise correction. Open shells are unrestricted, and so is a singlet where that lowers it. Each species has the spin that is lowest in ωB97M-V, which is the main method. ωB97M(2) is a double hybrid. Its second-order term can fail badly for a partly filled d shell, above all in the first row.", "thermal_terms": "An ideal gas at 1 bar, of rigid rotors with PBE0-D3(BJ)'s unscaled harmonic vibrations. The entropy of modes under about 100 cm⁻¹ is damped by Grimme's formula. Only one conformer counts, so entropies and free energies of floppy molecules are rough. All the methods share these terms, and the spin–orbit shift.", "charges_and_bond_orders": "Intrinsic charges and spin populations come from the DFT code's own form of intrinsic atomic orbitals, and bond orders are Wiberg–Mayer indices in similar orbitals.", "spin_orbit_coupling": "Only degenerate radicals' first-order lowering is counted, from their PBE0 orbitals, or for a free atom from the DFT code's built-in PBE atom."}, "check_against_measurements": "On 25 measured binding enthalpies of neutral ligands (mostly CO on transition metals, and amines and ethers on group 13), ωB97M-V is off by a mean of 13 kJ/mol (12%), and misses the marks that were set beforehand. Its changes between like molecules are 52% off, and 23 of the 27 clear ones have the right sign. The other methods' mean errors are PBE0-D3(BJ) 14% (a miss), r²SCAN-D4 17% (a miss), ωB97M(2) 27% (a miss), CCSD(T) 9.9% on 18. CCSD(T)'s leaves out 2 cases with a free Cu atom or opposed spins, withheld by a rule made after this check showed that such values can be far off.", "check_of_the_search": "Of 139 random reactions that were searched again, with 2.5 times the effort and other random starts, 0 of 263 species and 2 of 32 saddles came out over 4 kJ/mol lower. The largest fall in a barrier was 41 kJ/mol (13%). The reaction enthalpies moved by a mean of 0.1 kJ/mol (0.04%). That leaves out 1 whose repeat hadn't ended.", "products_less_reactants": {"enthalpy_at_298_K_kJ_per_mol": {"ωB97M-V": 21.6, "PBE0-D3(BJ)": 23.0, "r²SCAN-D4": 21.0, "ωB97M(2)": 22.7}, "agreement": "The 4 values agree on its sign. They span 2 kJ/mol, or 10% of ωB97M-V's.", "its_parts_kJ_per_mol": {"ωB97M-V electronic energy": 26.9, "spin–orbit shift": 0.0, "PBE0-D3(BJ) zero-point energy": -2.3, "heating to 298 K": -3.0}, "PBE0-D3(BJ)_entropy_at_298_K_J_per_mol_K": 109, "ωB97M-V_Gibbs_energy_at_1_bar_kJ_per_mol": {"298 K": -11, "500 K": -37, "700 K": -62}, "D3(BJ)_dispersion's_part_of_PBE0's_value_kJ_per_mol": 16.2}, "the_broken_bond_in_PBE0-D3(BJ)": {"ligand": "AsH3", "distances_Å": {"Cu–As": 2.951}, "bond_order": 0.09, "relaxed_force_constant_N_per_m": 11, "ligand's_intrinsic_charge_e": 0.03, "ligand's_Bader_charge_e": 0.07, "electronic_energy_to_part_the_unrelaxed_fragments_kJ_per_mol": 32, "their_relaxation_afterwards_kJ_per_mol": {"the rest": -3, "the ligand": -1}}, "ceilings_on_the_rate": {"method": "A rough ceiling, as no path was searched: the equilibrium constant, times the rate at which the two products would rejoin if every collision of hard spheres 5 Å across did so, and at most kT/h. A barrier to rejoining, a change of spin or the need to line up makes the real rate lower, perhaps by powers of ten. It's the forward rate alone, in the high-pressure limit, so a small molecule at a reactor's pressure can be far slower, and a surface far faster. The rates aren't checked against measurements, and an error of 10 kJ/mol changes one 8-fold at 300 °C. The methods share their entropies, whose error can be tenfold too, and isn't in the spread.", "200 °C": "In every method it's at the cap that kT/h sets, 10^13.0 per s, so the energies don't limit it.", "300 °C": "In every method it's at the cap that kT/h sets, 10^13.1 per s, so the energies don't limit it.", "400 °C": "In every method it's at the cap that kT/h sets, 10^13.1 per s, so the energies don't limit it."}, "species": [{"species": "Cu(hfac)2(AsH3)", "name": "(arsine)bis(hexafluoroacetylacetonato)copper", "formula": "C10H5AsCuF12O4", "spin": "doublet", "⟨S²⟩_in_ωB97M-V": 0.752, "starts_relaxed": {"by the learned potential": 48, "by DFT, until clearly higher": 4}, "in_PBE0-D3(BJ)": {"bonds_to_the_centre": [{"ligand": "hfac", "count": 2, "binds": "by 2 of its 2 possible donor atoms", "distances_Å": {"Cu–O": [1.926, 1.926]}, "sum_of_those_bonds'_orders": 0.54, "ligand's_intrinsic_charge_e": -0.66}, {"ligand": "AsH3", "count": 1, "distances_Å": {"Cu–As": 2.951}, "bond_order": 0.09, "relaxed_force_constant_N_per_m": 11, "ligand's_intrinsic_charge_e": 0.03}], "angles_degrees": {"As–Cu–O": [92, 93], "O–Cu–O": [88, 92, 174, 175]}, "centre's_charge_e": {"intrinsic": 1.3, "Bader": 1.26}, "centre's_intrinsic_spin_population": 0.7, "dipole_moment_D": 1.65, "highest_filled_level_eV": -7.97, "orbital_gap_eV": 4.73, "zero_point_energy_kJ_per_mol": 415.8, "entropy_at_298_K_J_per_mol_K": 828, "strongest_harmonic_infrared_bands_[cm⁻¹,km/mol]": [[1207, 991], [1240, 1038], [1279, 938], [1552, 395], [1701, 882]], "atoms_Å": "Cu 0.000 0.000 0.000; F -3.128 2.524 2.256; C -3.587 1.835 1.215; F -3.705 2.666 0.180; F -4.804 1.385 1.521; C -2.614 0.698 0.860; O -1.459 1.104 0.602; C -3.083 -0.611 0.855; C -2.224 -1.668 0.576; C -2.773 -3.104 0.620; F -2.082 -3.834 1.491; F -2.659 -3.666 -0.583; F -4.058 -3.146 0.974; O -1.010 -1.616 0.278; H -4.112 -0.810 1.100; F 2.102 3.807 -1.417; C 2.802 3.098 -0.532; F 2.688 3.683 0.657; F 4.084 3.140 -0.895; C 2.257 1.661 -0.471; O 1.063 1.604 -0.101; C 3.096 0.609 -0.822; C 2.647 -0.705 -0.755; C 3.615 -1.841 -1.128; F 3.139 -2.510 -2.179; F 4.830 -1.392 -1.442; F 3.739 -2.691 -0.112; O 1.512 -1.116 -0.426; H 4.109 0.812 -1.124; As -0.787 0.210 -2.837; H -1.380 -0.924 -3.639; H -1.748 1.247 -3.369; H 0.281 0.519 -3.859"}}, {"species": "Cu(hfac)2", "name": "bis(hexafluoroacetylacetonato)copper", "formula": "C10H2CuF12O4", "spin": "doublet", "⟨S²⟩_in_ωB97M-V": 0.752, "starts_relaxed": {"by the learned potential": 32, "by DFT, until clearly higher": 3}, "in_PBE0-D3(BJ)": {"bonds_to_the_centre": [{"ligand": "hfac", "count": 2, "binds": "by 2 of its 2 possible donor atoms", "distances_Å": {"Cu–O": [1.911, 1.911]}, "sum_of_those_bonds'_orders": 0.57, "ligand's_intrinsic_charge_e": -0.65}], "angles_degrees": {"O–Cu–O": [88, 92, 180]}, "centre's_charge_e": {"intrinsic": 1.3, "Bader": 1.28}, "centre's_intrinsic_spin_population": 0.69, "dipole_moment_D": 0.0, "highest_filled_level_eV": -8.12, "orbital_gap_eV": 4.75, "zero_point_energy_kJ_per_mol": 356.3, "entropy_at_298_K_J_per_mol_K": 715, "strongest_harmonic_infrared_bands_[cm⁻¹,km/mol]": [[1210, 984], [1241, 1064], [1278, 992], [1544, 457], [1695, 914]], "atoms_Å": "Cu 0.000 0.000 0.000; F -4.083 0.691 1.952; C -4.118 0.530 0.632; F -5.036 1.362 0.139; F -4.506 -0.715 0.370; C -2.723 0.782 0.035; O -1.848 0.007 0.487; C -2.563 1.794 -0.903; C -1.314 2.043 -1.458; C -1.168 3.169 -2.495; F -0.293 4.074 -2.063; F -0.723 2.670 -3.646; F -2.323 3.790 -2.732; O -0.235 1.451 -1.221; H -3.410 2.387 -1.202; F 0.293 -4.092 2.025; C 1.162 -3.189 2.472; F 2.317 -3.809 2.710; F 0.708 -2.704 3.625; C 1.311 -2.052 1.448; O 0.232 -1.460 1.210; C 2.563 -1.794 0.903; C 2.726 -0.773 -0.025; C 4.124 -0.511 -0.609; F 5.040 -1.346 -0.119; F 4.507 0.732 -0.328; F 4.098 -0.655 -1.931; O 1.851 0.003 -0.475; H 3.410 -2.388 1.201"}}, {"species": "AsH3", "name": "arsine", "formula": "H3As", "smiles": "[AsH3]", "spin": "singlet"}], "run_times": ["search over shapes, conformers and spins, with the learned potential OrbMol-v2, 3 runs (4 to 33 atoms): 18 to 544 s each on 4 vCPUs (AMD EPYC).", "PBE0-D3(BJ) relaxations and vibrations, in the DFT code (33 atoms): 2,238 s on 32 vCPUs (AMD EPYC).", "single points in four functionals, with PBE0's charges and bond orders, in the DFT code (33 atoms): 435 s on 32 vCPUs (AMD EPYC).", "PBE0-D3(BJ) relaxations and vibrations, in the DFT code (29 atoms): 4,206 s on 16 vCPUs (AMD EPYC).", "single points in four functionals, with PBE0's charges and bond orders, in the DFT code (29 atoms): 487 s on 16 vCPUs (AMD EPYC).", "PBE0-D3(BJ) relaxations and vibrations, in the DFT code (4 atoms): 25 s on 4 vCPUs (AMD EPYC).", "single points in four functionals, with PBE0's charges and bond orders, in the DFT code (4 atoms): 11 s on 4 vCPUs (AMD EPYC).", "PBE0-D3(BJ) single points of the two unrelaxed fragments, in the DFT code (29 atoms): 43 s on 16 vCPUs (AMD EPYC)."]}